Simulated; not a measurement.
{"formula": "CaSi2O5", "space_group": "P-1", "property": "surface energy and band edges", "of": {"face": "(0 0 1)", "terminations": ["O, with O at 1.06 Å, Si (out of SiO) at 1.34 Å and O at 1.73 Å beneath it as cut", "O, with O (out of SiO) at 0.23 Å, Si at 0.79 Å, O at 1.07 Å, SiO at 1.35 Å and O at 1.73 Å beneath it as cut"]}, "method": {"name": "r²SCAN on a slab", "program": "dft"}, "notes": ["The cut isn't flat, but goes round some atoms.", "The cut breaks 19.1 Ca–O (2.30 to 2.56 Å) and 6.4 Si–O (1.69 to 1.86 Å) bonds per nm², for the two new faces together.", "The slab's two sides differ, so its energy and stress are their means, and any pair of numbers is in the order of the terminations.", "The slab is bare and stoichiometric. A learned potential (PET-OMat) chose its cut.", "The remaining notes are on the crystal's structure and ground state.", "The measured crystal that matches it was made under high pressure, and may be only metastable at normal pressure.", "The gap in r²SCAN is typically 20 to 30% too narrow, by our tests."], "caution": "Some of these results are doubtful; see the notes after them.", "values": {"mean_surface_energy_J_per_m2": null, "ionisation_energy_eV": null, "electron_affinity_eV": null}, "structure": {"cell": {"a": 6.52, "b": 7.243, "c": 7.55, "alpha": 69.52, "beta": 81.62, "gamma": 84.79}, "sites": [["Ca", "2i", 0.113, 0.5291, 0.2134], ["Ca", "2i", 0.318, 0.9587, 0.3202], ["Si", "1a", 0, 0, 0], ["Si", "1h", 0.5, 0.5, 0.5], ["Si", "2i", 0.1581, 0.1841, 0.5785], ["Si", "2i", 0.3, 0.7468, 0.778], ["Si", "2i", 0.3739, 0.3015, 0.93], ["O", "2i", 0.025, 0.8477, 0.2417], ["O", "2i", 0.0696, 0.199, 0.387], ["O", "2i", 0.1204, 0.8054, 0.9339], ["O", "2i", 0.2167, 0.496, 0.9002], ["O", "2i", 0.2496, 0.3998, 0.5386], ["O", "2i", 0.2537, 0.1002, 0.9853], ["O", "2i", 0.3263, 0.9985, 0.6338], ["O", "2i", 0.3846, 0.6893, 0.5809], ["O", "2i", 0.4499, 0.6573, 0.2554], ["O", "2i", 0.4779, 0.2761, 0.1231]], "relaxed_in": "r²SCAN", "starting_structure": "a measured one from the Crystallography Open Database", "slab": {"atoms": 96, "thickness_A": 21.1, "surface_cell": {"a": 6.52, "b": 7.24, "gamma": 84.8}}}, "ground_state": {"method": "r²SCAN", "program": "dft", "energy_above_hull_meV_per_atom": 62, "magnetic_order": "none"}, "notes_on_the_results": {"notes": ["As cut, the slab has an electric field inside, from a polar cut or from charge that passes between its sides, and it wasn't relaxed. Another termination of this face needn't have one. Such a field tilts a slab's levels, and makes its energy depend on its thickness. So its figures are unreliable, and none is given as a value."], "on_the_method": {"known_error": "None applies, since it gives no value."}}, "run_times": {"this_property": ["The learned potential PET-OMat, first guess at the structure, which DFT may not use (32 atoms): 10 s on 4 vCPUs (Intel Xeon).", "The learned potential PET-OMat, screening and relaxations of candidate slabs, 6 runs: from 6.1 min (at most 128 atoms, 1 face) to 16 min (at most 128 atoms, 16 faces) on 16 vCPUs, summing to 54 min.", "r²SCAN relaxation in a fixed cell, 7 runs (cell with vacuum): from 25 s (64 atoms, 6 k-points, 6 steps) to 3.2 min (128 atoms, 4 k-points, 6 steps) on 16 vCPUs, summing to 9.2 min.", "r²SCAN single point, 2 runs: 15 s (32 atoms, 48 k-points) and 2.2 min (128 atoms, 6 k-points, cell with vacuum) on 4 vCPUs.", "r²SCAN single point, 19 runs: from 7 s (32 atoms, 36 k-points) to 5.7 min (96 atoms, 72 k-points, cell with vacuum) on 16 vCPUs (AMD EPYC), summing to 21 min.", "r²SCAN single point with band energies, 3 runs (cell with vacuum): from 61 s (96 atoms, 12 k-points, bands at 20 k-points) to 3.8 min (192 atoms, 6 k-points, bands at 17 k-points) on 16 vCPUs (AMD EPYC), summing to 6.5 min.", "r²SCAN single point with band energies, 2 runs (32 atoms, bands at 1 k-point): 13 s (18 k-points) and 14 s (24 k-points) on 4 vCPUs.", "HSE06 single point with band energies (32 atoms, 18 k-points, bands at 2 k-points): 30 s on 16 vCPUs (Intel Xeon).", "HSE06 single point, 2 runs (64 atoms, 4 k-points, cell with vacuum): 9.9 to 11 min each on 16 vCPUs (AMD EPYC).", "Together these used 30 vCPU-hours.", "These runs were for 6 cuts of its faces together."]}}